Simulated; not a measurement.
{"formula": "Ta2MoTe6", "space_group": "Cm", "property": "relaxed structure and formation energy", "method": {"name": "r²SCAN+rVV10", "program": "dft", "known_error": "On layered crystals in our tests, it missed measured formation enthalpies by 0.08 eV per atom and volumes by 1.9% on average. Its competing phases and elements may have used any of our builds. Put on one zero, their energies agreed within 0.13 meV per atom in nine of ten, but about one magnetic run in fifty ended in another state."}, "notes": ["A learned potential took the relaxation's first steps, and DFT finished it. No distortion of lower symmetry was looked for, except any that an order of spins or orbitals brings, so the crystal may be unstable against one.", "The values with spin–orbit coupling rest on a further run, with no atom moved and the spins started along c. All the others leave it out.", "The hull is built from a list of measured and predicted phases of these elements, in the same method. Most of those were relaxed by a learned potential and then loosely by DFT, which in a few left the potential's cell as it was.", "In our tests the cohesive energies of 22 transition metals missed by 0.4 eV per atom on average, and a compound carries its elements' errors in proportion.", "The states at the Fermi level are averaged over about 0.1 eV.", "A label such as Te1 counts that element's sites, in the structure's order.", "The formation energy is relative to bcc Ta, bcc Mo and trigonal Te."], "caution": "Some of these results are doubtful; see the notes after them.", "structure": {"cell": {"a": 6.321, "b": 10.95, "c": 7.252, "beta": 106.9}, "sites": [["Ta", "4b", 0, 0.1668, 0], ["Mo", "2a", 0.5025, 0, -0.0001], ["Te", "2a", 0.0862, 0, 0.7408], ["Te", "2a", 0.2582, 0, 0.2579], ["Te", "4b", 0.0784, 0.3354, 0.7398], ["Te", "4b", 0.2518, 0.3354, 0.2595]], "relaxed_in": "r²SCAN+rVV10", "before_relaxation": {"source": "a guess, made by putting other elements into another crystal's structure, and relaxing or resizing it with learned potentials", "space_group": "Cm", "cell": {"a": 6.331, "b": 10.983, "c": 7.607, "beta": 106.13}, "sites": [["Ta", "4b", 0, 0.1665, 0], ["Mo", "2a", 0.5, 0, 0.0002], ["Te", "2a", 0.0878, 0, 0.7522], ["Te", "2a", 0.253, 0, 0.2473], ["Te", "4b", 0.0813, 0.3354, 0.7525], ["Te", "4b", 0.2466, 0.3353, 0.2471]]}}, "values": {"formation_energy_eV_per_atom": -0.362, "energy_above_hull_meV_per_atom": 25, "cohesive_energy_eV_per_atom": 4.55, "band_gap_eV": 0.0, "states_at_fermi_level_per_eV_per_atom": 0.55, "unenhanced_sommerfeld_coefficient_mJ_per_K2_per_mol_of_atoms": 1.3, "density_g_per_cm3": 8.46, "volume_Å3_per_atom": 26.68, "magnetic_order": "antiferromagnetic", "kind_of_order_is_decided_in_this_method": true, "net_moment_μB_per_formula_unit": 0.0, "formation_energy_with_spin_orbit_eV_per_atom": -0.359, "band_gap_with_spin_orbit_eV": 0.0, "states_at_fermi_level_with_spin_orbit_per_eV_per_atom": 0.62, "dimensions_of_bonding": 2, "is_polar": true, "nearest_neighbours_Å": {"Mo–Te": 2.75, "Ta–Te": 2.78}, "neighbours": {"Ta": "6 Te (4 at 2.78 and 2 at 2.79 Å), 3 Mo (1 at 3.64, 1 at 3.65 and 1 at 3.66 Å) and 3 Ta at 3.65 Å [TaTe₆ trigonal prism]", "Mo": "6 Te at 2.75 Å [MoTe₆ trigonal prism]", "Te1": "1 Mo at 2.75 Å and 2 Ta at 2.79 Å", "Te2": "1 Mo at 2.75 Å and 2 Ta at 2.78 Å", "Te3": "1 Mo at 2.75 Å and 2 Ta at 2.78 and 2.79 Å", "Te4": "1 Mo at 2.75 Å and 2 Ta at 2.78 Å"}, "lowest_mixture_of_other_formulas": [{"formula": "TaTe2", "space_group": "C2/m", "share_of_atoms": 0.667, "formation_energy_eV_per_atom": -0.428, "structure_is_from": "the Materials Project"}, {"formula": "MoTe2", "space_group": "P6_3/mmc", "share_of_atoms": 0.333, "formation_energy_eV_per_atom": -0.306, "structure_is_from": "the Materials Project"}], "energy_above_that_mixture_meV_per_atom": 25}, "notes_on_the_results": {"notes": ["Through its 6 Te, Ta shares edges with 3 Ta and 3 Mo. Through its 6 Te, Mo shares edges with 6 Ta.", "The strongest bonds, judged by their lengths, form layers, and the shortest contact between those is Te–Te at 3.93 Å.", "Learned potentials relaxed some other structures of this formula and put them higher, and DFT didn't calculate them, so one may still be lower. The nearest is in space group C2/m, and is estimated to lie about 10 meV per atom higher.", "The relaxed crystal is itself among the listed phases, one built by analogy with a form of Ta₂MoS₆.", "Only some starts reach its moments, and DFT often gives such a metal moments that the real one lacks, so this one's may not be real.", "In its magnetic order, a distortion shifts atoms by up to 0.01 Å, which is averaged out in the structure that is given."]}, "run_times": {"relaxation_and_ground_state": ["The learned potential PET-MAD, first guess at the structure, which DFT may not use (9 atoms): 15 s on 4 vCPUs (AMD EPYC).", "r²SCAN+rVV10 single point, 5 runs (9 atoms): from 11 s (180 k-points, light settings) to 31 s (160 k-points, light settings) on 4 vCPUs, summing to 1.9 min.", "r²SCAN+rVV10 single point, 10 runs (light settings): from 7 s (9 atoms, 192 k-points) to 93 s (36 atoms, 48 k-points, spin-polarised) on 16 vCPUs (AMD EPYC), summing to 4.9 min.", "r²SCAN+rVV10 relaxation, 8 runs: from 16 s (9 atoms, 360 k-points, 4 steps) to 2.9 min (18 atoms, 90 k-points, spin-polarised, 7 steps) on 16 vCPUs, summing to 12 min.", "r²SCAN+rVV10 single point with band energies (18 atoms, 180 k-points, bands at 250 k-points, spin-polarised): 4.0 min on 16 vCPUs (AMD EPYC).", "r²SCAN+rVV10 single point with density of states (18 atoms, 60 k-points, 480-point k-mesh for the density of states, spin-polarised): 97 s on 16 vCPUs (AMD EPYC).", "r²SCAN+rVV10+SOC single point with density of states (18 atoms, 60 k-points, 480-point k-mesh for the density of states): 4.5 min on 16 vCPUs (AMD EPYC).", "Together these used 7.4 vCPU-hours."]}}